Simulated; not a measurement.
{"fragment": "SiH2I", "formula": "SiH2I", "covered_by": "CH2CHCH2*, 6 in the cell, or 5.2 a nm²", "face": "NiSi₂(111)", "about": "Part of a network of reactions for the thermal atomic layer deposition of NiSi2 on itself. The slab was cut from the crystal at rev-vdW-DF2's lattice (a = 5.437 Å), and is 10.9 Å thick, with its lowest 50% of atoms held and Si outermost. In rev-vdW-DF2 it had the lowest surface energy of 18 endings of 9 low-index faces that aren't polar, each in its smallest cell, at chemical potentials midway between those of the film's equilibria with its two neighbouring solids. In rev-vdW-DF2's tests of this slab with Cl, CO and an adatom, a finer k-mesh than the energies' moved an energy of adsorption by up to 0.02 eV (2.5%), a wider cell (where the site was the same) by 0.009 eV (1.1%), and more held layers by 0.01 eV (1.2%), where the percentages are of those energies' mean size.", "method": "Plane-wave PAW DFT in our DFT code. rev-vdW-DF2 made the structures and vibrations, from starts that learned potentials proposed, and r²SCAN+rVV10, optB88-vdW and RPBE are single points on those structures. optB88-vdW is close kin to rev-vdW-DF2, so their agreement shows little. RPBE has no dispersion, so it binds large fragments too weakly, to the slab and to each other. A star marks what is adsorbed. Energies are electronic, with no zero-point energy unless they say so. PET-MAD ran with D3 dispersion. The slab is Ni36Si72, with its lowest 54 atoms held, in a cell of 1.15 nm² by 30 Å, with a dipole correction. Its k-mesh is 2×2 shifted for structures and 3×3 shifted for energies, which are extrapolated from a Gaussian smearing of 0.2 eV. Each energy had a search for lower electronic states. rev-vdW-DF2's also tested for a magnet, and the other methods have spin only where it found one. In a bond or a structure the slab's atoms are marked (s) and the layer's (l), and z is from the slab's highest atom under the layer alone. Atoms count as bonded within 1.22 times the sum of their covalent radii plus 0.1 Å, and hollows of different stacking aren't told apart. Wavenumbers are with the slab held still, so by the reduced mass the stretch of a bond to one of its atoms is too low, by up to about half where that atom is much the lighter. The layer is held still too, so the stretch of a heavy atom's bond to one of its light atoms can be several times too low. The layer's copies are spectators, and whatever the equation names is added to them. Every structure has that same count, which stay whole on the slab but are arranged anew, and its energy is taken against the layer alone, as its own search arranged it, which needn't be the lowest way. What is added can squeeze the spectators into the rest of a small cell, which can cost more than on a wide face at this coverage. Only a metal atom that is added, bare or in a complex, may bond to spectators, and not if one of its ligands is their like. Any other bond to one counts as another species, and so as another step. Whether such a layer would form, or last at a process's temperature, isn't tested here.", "the_layer_alone_in_rev-vdW-DF2": {"copies_by_their_bonds": {"C to 1 Si": 4, "C to 1 Si (×3)": 2}, "it_rebuilds_the_face": "It moves atoms of the slab by up to about 0.9 Å."}, "known_errors": ["Against 9 binding energies of H, O and small molecules on Ru, Rh and Ir, derived from measurements, the mean absolute error was 0.33 eV (29% of the mean size) in rev-vdW-DF2, 0.49 (43%) in r²SCAN+rVV10, 0.33 (29%) in optB88-vdW and 0.29 (25%) in RPBE. In rev-vdW-DF2, all of them were too strong. RPBE's error is mostly that of NH₃ and two alkanes, which it binds too weakly or not at all. In rev-vdW-DF2, 7 differences between them of over 0.2 eV (0.61 on average) were 25% off, and 100% had the right sign. So rev-vdW-DF2 missed our pass mark (0.2 eV and 25%, with differences under 50% off and 85% right in sign). Trends between faces are barely tested. No measured case had a halogen, a precursor or a large ligand, or was on Mo or a compound.", "That check is of clean faces. Among spectators only two values were checked, water's binding among O on Ru and CO's barrier to burning among O on Rh (with 0.44 of a layer, against the measured 0.5), and the mean absolute error was 0.18 eV (20% of the mean size) in rev-vdW-DF2, 0.33 (37%) in r²SCAN+rVV10, 0.18 (21%) in optB88-vdW and 0.27 (30%) in RPBE. These are too few for a pass.", "A lower arrangement may exist. A fragment that is no step's reactant has seldom had such a start.", "Of 161 random states and tops on covered faces, a search twice as long from another seed found one lower by over 0.1 eV for 29 (18%), by 1.12 eV at most, and only a higher one for 25. It found one for 1 of the 2 that had none.", "In 14 random cases with no spin in the narrower cells, VASP's r²SCAN+rVV10 gave the saddles' heights over their two ends within 0.008 eV of this program's on average (1.0% of their mean size), and 0.04 eV at worst."], "search": "The learned potential PET-MAD relaxed 121 starts, and then 128 changes to the lowest. Some were set aside, as it bonded to a spectator (10 starts); one of the slab's atoms left its site (5 starts); two spectators came within bonding distance (3 starts); a spectator rose out of contact with the slab (2 starts); it broke up (2 starts). Another learned potential relaxed the lowest again. DFT relaxed 3 of the proposed structures.", "reaction": "SiH4(g) + HI(g) → SiH2I* + 1.5 H2(g)", "its_energy_eV": {"covered": {"rev-vdW-DF2": -1.11, "r²SCAN+rVV10": -1.35, "optB88-vdW": -1.09, "RPBE": 0.22, "range": "1.57 eV, 167% of their mean size (0.26 eV without RPBE)", "signs": "differ, but only by RPBE's"}, "clean": {"rev-vdW-DF2": -1.57, "r²SCAN+rVV10": -1.69, "optB88-vdW": -1.63, "RPBE": -0.93}}, "rise_from_the_clean_face_eV": {"rev-vdW-DF2": 0.46, "r²SCAN+rVV10": 0.34, "optB88-vdW": 0.54, "RPBE": 1.15, "range": "0.81 eV, 130% of their mean size (0.20 eV without RPBE)", "signs": "agree"}, "in_rev-vdW-DF2": {"bonded": "Si to 1 Si", "bonded_on_the_clean_face": "Si to 1 Si", "bonds_to_the_slab_Å": {"Si1–Si(s)": [2.34]}, "own_bonds_Å": {"Si1–H2": 1.49, "Si1–H3": 1.48, "Si1–I4": 2.53}, "bader_charge_e": -0.13, "bader_charges_e": {"Si1": 1.64, "H2": -0.64, "H3": -0.63, "I4": -0.49}, "work_function_eV": {"the_layer_alone": 3.99, "with_it": 4.36}, "wavenumbers_cm-1": "43 45 69 179 248 339 459 686 710 876 2148 2247", "to_the_nearest_spectators_Å": ["H2–H(l) 2.23", "H3–C(l) 2.55", "Si1–H(l) 2.73"], "structure_Å": "Si1 0.00 0.00 1.46; H2 0.15 1.48 1.36; H3 -1.39 -0.34 1.81; I4 1.16 -0.47 3.66; Si(s) 0.55 -0.78 -0.67; H(l) 0.77 3.58 1.77; C(l) -3.73 -1.23 1.28; H(l) 2.22 1.55 1.74"}, "notes_on_the_results": {"doubts": ["SiH2I*, with the layer, moves an atom of the slab by about 1.06 Å, so it doesn't simply lie on the face as that was cut."]}, "run_times": ["a search for a fragment's layers with the learned potential PET-MAD (196 atoms): 9,263 s on 16 vCPUs (AMD EPYC).", "anneals by molecular dynamics, and relaxations with a learned potential, and not DFT (156 atoms): 119 s on one shared H100.", "relaxations with a learned potential, and not DFT, 2 runs (156 to 160 atoms): 1 to 3 s each on one shared H100.", "rev-vdW-DF2 relaxation of a slab in our DFT code, 8 runs (156 to 160 atoms): 122 to 388 s each on 16 vCPUs (AMD EPYC).", "rev-vdW-DF2 single point on a slab in our DFT code, with a search for lower electronic states, 3 runs (156 to 160 atoms): 41 to 705 s each on 16 vCPUs (AMD EPYC, Intel Xeon).", "a search for a fragment's poses with the learned potential PET-MAD (112 atoms): 158 s on 16 vCPUs (AMD EPYC).", "a search for a fragment's poses among spectators with the learned potential PET-MAD (160 atoms): 2,948 s on 16 vCPUs (AMD EPYC).", "r²SCAN+rVV10 single point on a slab in our DFT code, with a search for lower electronic states, 2 runs (156 to 160 atoms): 301 to 393 s each on 16 vCPUs (AMD EPYC, Intel Xeon).", "optB88-vdW single point on a slab in our DFT code, with a search for lower electronic states, 2 runs (156 to 160 atoms): 87 to 101 s each on 16 vCPUs (AMD EPYC).", "RPBE single point on a slab in our DFT code, with a search for lower electronic states, 2 runs (156 to 160 atoms): 90 to 98 s each on 16 vCPUs (AMD EPYC).", "rev-vdW-DF2 force constants of an adsorbate by finite differences in our DFT code (160 atoms): 639 s on 16 vCPUs (Intel Xeon)."]}